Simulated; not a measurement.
{"formula": "La6Sb3As2P", "space_group": "C2/m", "property": "Mössbauer parameters", "of": {"nucleus": "121Sb"}, "method": {"name": "r²SCAN+rVV10", "program": "dft", "known_error": "In our tests its isomer shifts missed 16 measured ones by 0.5 mm/s on average, and its quadrupole couplings missed 83 measured ones of various elements, three of them Sb's, by 10% in the median."}, "notes": ["The parameters are for atoms at rest. Velocities are for the γ ray of 37.13 keV. The coupling is eQVzz, for the ground level's tabulated quadrupole moment Q of −543 mb (Stone, IAEA, INDC(NDS)-0833, 2021). A site's number counts its element's sites in the structure's order.", "The isomer shift is against InSb, from the density at the nucleus by a straight line that is fitted to the measured shifts of 16 sites. In our tests that line put InSb itself at +0.47 mm/s, and not at zero. How well it ranks similar crystals hasn't been tested.", "Spin–orbit coupling is left out, which can move the gradients at and beside Sb. In our tests it moved some heavy elements' by next to nothing, and Bi's in Bi₂Se₃ by over half."], "caution": "Some of these results are doubtful; see the notes after them.", "structure": {"cell": {"a": 19.544, "b": 4.465, "c": 8.976, "beta": 103.67}, "sites": [["La", "4i", 0.1616, 0, 0.5904], ["La", "4i", 0.1698, 0, 0.0753], ["La", "4i", 0.4972, 0, 0.2621], ["Sb", "2a", 0, 0, 0], ["Sb", "4i", 0.3327, 0, 0.6661], ["As", "4i", 0.3338, 0, 0.1672], ["P", "2c", 0, 0, 0.5]], "relaxed_in": "r²SCAN+rVV10", "starting_structure": "a calculated one from the Alexandria database"}, "values": {"sites": {"Sb1": {"isomer_shift_mm_per_s": 1.0, "quadrupole_coupling_mm_per_s": 0.3, "Vzz_1e21_V_per_m2": -0.69, "asymmetry": 0.14, "Vzz_axis": "towards a neighbouring La"}, "Sb2": {"isomer_shift_mm_per_s": 1.0, "quadrupole_coupling_mm_per_s": -0.13, "Vzz_1e21_V_per_m2": 0.31, "asymmetry": 0.09, "Vzz_axis": "towards a neighbouring La"}}, "mean_isomer_shift_mm_per_s": 1.0}, "ground_state": {"method": "r²SCAN+rVV10", "program": "dft", "energy_above_hull_meV_per_atom": 22, "magnetic_order": "none"}, "notes_on_the_results": {"notes": ["At Sb2, a coarser mesh of k-points changes the quadrupole coupling by 0.01 mm/s.", "By Löwdin's projections, Sb1's valence shell holds 1.54 s and 3.89 p electrons, of which the p orbital along the axis of Vzz holds 1.30 electrons, and the two across it 1.30 each on average; Sb2's valence shell holds 1.54 s and 3.89 p electrons, of which the p orbital along the axis of Vzz holds 1.30 electrons, and the two across it 1.30 each on average. These counts move charge from anions to cations, so they compare only between sites with like neighbours, and to about 0.03 electron. In our tests an imbalance of under 0.2 electron followed the gradient poorly. In a few test crystals an s electron was worth about −19 mm/s of shift, and a p electron +1."]}, "run_times": {"this_property": ["r²SCAN+rVV10 single point with electric field gradients, 2 runs (12 atoms): 21 s (270 k-points) and 32 s (525 k-points) on 16 vCPUs (AMD EPYC).", "r²SCAN+rVV10 single point (12 atoms, 270 k-points): 29 s on 16 vCPUs (AMD EPYC).", "Together these used 22 vCPU-minutes."]}}